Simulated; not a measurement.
{"formula": "RbPdAsS4", "space_group": "I4/mcm", "property": "Bader charges", "method": {"name": "r²SCAN+rVV10, with Bader's analysis of the density", "program": "our DFT code", "known_error": "In our tests on over 100 crystals, our DFT code's and VASP's mean charges of an element differed by 0.01 e in the median, and by about 0.3 e at most, in perchlorates, where our DFT code's match a calculation with all the electrons."}, "notes": ["A Bader charge is not an oxidation state: in a salt it's usually smaller, and in an alloy it also counts how the atoms share the space.", "Our own script averages the atoms' charges, and gives any maximum of the density on a bond between two like atoms of a non-metal or metalloid to those atoms.", "The remaining notes are on the crystal's structure and ground state.", "The gap in r²SCAN+rVV10 is typically 20 to 30% too narrow, by our tests."], "values": {"mean_charges_e": {"Rb": 0.84, "Pd": 0.4, "As": 1.17, "S": -0.6}, "mean_basin_volumes_Å3": {"Rb": 27.1, "Pd": 23.2, "As": 14.6, "S": 31.4}}, "structure": {"cell": {"a": 8.017, "c": 12.627}, "sites": [["Rb", "4a", 0, 0, 0.25], ["Pd", "4d", 0, 0.5, 0], ["As", "4b", 0, 0.5, 0.25], ["S", "16l", 0.1426, 0.6426, 0.134]], "relaxed_in": "r²SCAN+rVV10", "starting_structure": "a calculated one from the Open Quantum Materials Database"}, "ground_state": {"method": "r²SCAN+rVV10", "program": "our DFT code", "energy_above_hull_meV_per_atom": 29, "magnetic_order": "none"}, "notes_on_the_results": {"notes": ["The basins leave out 6% of the cell, where the density is under 0.001 electrons per bohr³."]}, "run_times": {"this_property": ["Our DFT code, r²SCAN+rVV10 single point with Bader charges (14 atoms, 5×5×5 k-mesh): 64 s on 4 vCPUs (Intel Xeon)."]}}